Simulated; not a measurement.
{"formula": "TaNb2", "space_group": "I4/mmm", "property": "orbital make-up of the electronic states", "method": {"name": "r²SCAN, with Löwdin's projections of the states", "program": "our DFT code", "known_error": "In our tests on 61 crystals, our DFT code and VASP agreed within 0.05 eV on a centre and 1 point on a share nine times in ten, but another choice of orbitals often changes a share by 10 to 60% of itself, and typically moves a centre by 0.1 eV, or by 0.3 for an early metal's d and 0.7 for a metal's p."}, "notes": ["Our DFT code projects the states on free atoms' orbitals, made orthogonal by Löwdin's method, and our own script averages over energy, so counts and shares are approximate.", "A shell's centre is the mean energy of the middle 80% of its filled states, over all its element's atoms, and its marks are the means around their 10% and 90% points. Its count includes its share of the bonds, so a formally empty shell has one too.", "Energies are from the Fermi level, and states are counted down to −17 eV. A shell may have gaps between its marks, so its centre is a mean and needn't be a level. Weight in a distant band can pull a mark far out, and the centre too.", "Densities of states are of both spins, and are converged to about 5%, except beside narrow peaks and in dips. Those at the Fermi level are averaged over about 0.1 eV, so beside a steep edge they take in its tail.", "The rest of the states lies in shells that aren't named, such as most elements' outer s, or in no orbital, as between the atoms. Most metals' empty p shells aren't projected on, so their neighbours' counts and shares take in part of that weight.", "These states are calculated without spin–orbit coupling, which would split Ta 5d."], "values": {"filled_shells": {"Ta 5d": {"electrons_per_atom": 3.9, "centre_eV": -1.67, "lower_mark_eV": -3.4, "upper_mark_eV": -0.3}, "Nb 4d": {"electrons_per_atom": 4.3, "centre_eV": -1.66, "lower_mark_eV": -3.5, "upper_mark_eV": -0.3}}, "states_at_the_fermi_level_per_eV_per_atom": 1.31, "mean_states_per_eV_per_atom_in_ranges_from_the_fermi_level": {"−1.5 to 0 eV": 1.54, "−0.3 to 0 eV": 1.72, "0 to 0.3 eV": 1.16, "0 to 1.5 eV": 0.63}, "shares_at_the_fermi_level_percent": {"Nb 4d": 57, "Ta 5d": 28, "the rest": 15}, "states_at_the_fermi_level_per_eV_per_atom_of_its_element": {"Ta 5d": 1.1, "Nb 4d": 1.12}}, "structure": {"cell": {"a": 3.301, "c": 9.917}, "sites": [["Ta", "2a", 0, 0, 0], ["Nb", "4e", 0, 0, 0.3318]], "relaxed_in": "r²SCAN", "starting_structure": "a calculated one from the Alexandria database"}, "ground_state": {"method": "r²SCAN", "program": "our DFT code", "energy_above_hull_meV_per_atom": 4, "magnetic_order": "none"}, "notes_on_the_results": {"notes": ["Within 1.5 eV of the Fermi level the density of states, per eV and atom and averaged over about 0.1 eV, is highest (2.23) at −1.45 eV. It stays above half of that from −1.73 to +0.18 eV. Within 1.5 eV of the Fermi level it is lowest (0.33) at +1.00 eV."]}, "run_times": {"this_property": ["Our DFT code, r²SCAN single point with density of states (3 atoms, 11×11×11 k-mesh, 21×21×21 k-mesh for the density of states): 19 s on 4 vCPUs (AMD EPYC)."]}}